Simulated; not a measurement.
{"formula": "Al8SbAs7", "space_group": "F-43m", "property": "a dopant's or impurity's charge states, levels and formation energy", "of": {"defect": "Pd on Al's site", "site": ["Al", "16e", 0.13, 0.13, 0.13]}, "series": ["Guests on Al's site in Al8SbAs7 (F-43m)", "Pd on Al's site in different crystals"], "results": {"r²SCAN": {"method": {"name": "r²SCAN supercell at one k-point, searched from several starting structures in PBEsol, corrected for its size, and set against HSE06's band edges, with the energies of the states that are stable or nearly so from a larger supercell of 128 atoms at four k-points", "program": "VASP 6.6.1 for the supercells and the alignment of the band edges, and our DFT code for the host's permittivities, gap in HSE06 and competing phases, with our own scripts for the search, the relaxations and the size correction", "known_error": "As it's run here, against 33 measured levels of 4d and 5d metals on a site (21 in Si or Ge), this method was 0.18 eV off on average, or 14% of the gap (35% at worst), and mostly too high, where guessing mid-gap is 26% off. Any that it didn't find in the gap (5) count as at its edge. That passed our mark. The tests of the method as it's run here weren't blind: the calculation, and our rules for which values count, were refined after results on those cases had been seen, though nothing was fitted to them. Formation energies were checked only for 8 interstitial 3d metals in Si, and were 0.43 eV (16%) from measured ones on average, and mostly too low.", "formation_energies": "They are VASP's, all raised by 0.04 eV, which is our DFT code's difference from it on single points at a charge of 0, each with its own elements. That is because VASP's PAW files here are lighter."}, "values": {"host_band_gap_in_HSE06_eV": 1.65, "stable_charges": [1, 0, -1, -2], "transition_levels": [{"charges": "+1/0", "above_valence_band_eV": 0.36, "below_conduction_band_eV": 1.29}, {"charges": "0/-1", "above_valence_band_eV": 1.04, "below_conduction_band_eV": 0.61}, {"charges": "-1/-2", "above_valence_band_eV": 1.63, "below_conduction_band_eV": 0.02}], "formation_energy_with_fermi_level_at_valence_band_top_eV": {"+2": 2.84, "+1": 2.53, "0": 2.9, "-1": 3.94, "-2": 5.57, "-3": 7.66}, "formation_energy_with_fermi_level_in_mid_gap_eV": 2.9, "growth_for_these_energies": {"favours_the_defect": "most", "chemical_potentials_from_elements_at_0_K_eV": {"Pd": -1.31, "Al": -0.54}, "in_equilibrium_with": ["the phases into which the crystal would decompose, in its place", "elemental Sb", "solid AlSb from the Materials Project", "solid PdAl from the Materials Project"]}, "unpaired_electrons": {"+1": 0, "0": 1, "-1": null, "-2": 1}, "capture_of_a_carrier": {"check_of_the_relaxation_energy": {"method": "r²SCAN in VASP, on its own structures, corrected for each cell's size", "in_the_first_supercell_at_one_k_point_eV": 0.17, "in_128_atoms_with_four_k_points_eV": 0.12}, "charge_before": -1, "captures": "hole", "zero_phonon_line_eV": 1.04, "relaxation_energy_eV": 0.17, "mean_phonon_energy_meV": 27, "huang_rhys_factor": 6.2, "classical_barrier_to_nonradiative_capture_eV": 1.13, "emission_peak_if_radiative_eV": 0.88, "emission_width_at_300_K_eV": 0.23}}, "bader_charges": {"method": "Bader's partition of r²SCAN's density in our DFT code, on VASP's structures and spins, in units of e. They are usually much smaller than formal charges.", "by_the_cell's_charge": {"+1": {"guest": -0.18, "atom_that_it_replaces": 2.07, "nearest_neighbours": [{"element": "Sb", "count": 1, "mean_charge": -1.06, "in_the_perfect_crystal": -1.97}, {"element": "As", "count": 3, "mean_charge": -1.52, "in_the_perfect_crystal": -2.09}]}, "0": {"guest": -0.19, "atom_that_it_replaces": 2.07, "nearest_neighbours": [{"element": "Sb", "count": 1, "mean_charge": -1.14, "in_the_perfect_crystal": -1.97}, {"element": "As", "count": 3, "mean_charge": -1.63, "in_the_perfect_crystal": -2.09}]}, "−1": {"guest": -0.25, "atom_that_it_replaces": 2.07, "nearest_neighbours": [{"element": "Sb", "count": 1, "mean_charge": -1.2, "in_the_perfect_crystal": -1.97}, {"element": "As", "count": 3, "mean_charge": -1.74, "in_the_perfect_crystal": -2.09}]}, "−2": {"guest": -0.28, "atom_that_it_replaces": 2.07, "nearest_neighbours": [{"element": "Sb", "count": 1, "mean_charge": -1.46, "in_the_perfect_crystal": -1.97}, {"element": "As", "count": 3, "mean_charge": -1.82, "in_the_perfect_crystal": -2.09}]}}}, "second_code": {"method": "Our DFT code repeated the stable states in r²SCAN as single points on VASP's structures and spins, with its own PAW files and its own energies of the elements. It then searched each for a lower electronic state, with the spin free and the atoms held. The structures, the band edges, any change in a larger supercell and any hydrogen-like estimate are taken from the first calculation, so those aren't checked.", "levels_above_valence_band": {"(+1/0)": {"VASP_eV": 0.36, "dft_eV": 0.36, "difference_as_percent_of_the_gap": -0.3}, "(0/−1)": {"VASP_eV": 1.04, "dft_eV": 1.04, "difference_as_percent_of_the_gap": -0.2}, "(−1/−2)": {"VASP_eV": 1.63, "dft_eV": 1.63, "difference_as_percent_of_the_gap": -0.1}}, "formation_energy_from_the_elements_in_mid_gap": {"VASP_eV": 2.09, "dft_eV": 2.12, "difference_as_percent": 1.8}, "search_by_charge": {"+1": "It found no state more than 0.05 eV lower.", "0": "It found no state more than 0.05 eV lower.", "−1": "It found no state more than 0.05 eV lower.", "−2": "It found no state more than 0.05 eV lower."}}, "g0w0": {"method": "Our DFT code ran G₀W₀ from r²SCAN, without spin–orbit coupling, on the host's own cell, with a k-mesh of 2×2×2, and on the defect's closed shells, with the supercell's 64 sites and one k-point. A closed shell's quasiparticle gives the level with the atoms held, and our own code corrects that for the cell's size, taking its charge as a point. VASP's energy of the relaxation that follows is added where an electron leaves, and subtracted where one arrives. A level that takes several electrons at once is the mean of its steps. These levels weren't converged in the cell's size or checked against measurements, and a d or f level can depend strongly on the functional from which G₀W₀ starts.", "host's_gap_eV": 1.96, "levels": {"(+1/0)": {"r²SCAN's_level_as_percent_of_HSE06's_gap": 22, "G₀W₀'s_level_above_its_valence_band_eV": 0.43, "as_percent_of_its_gap": 22, "steps": [{"from_charge": 1, "to_charge": 0, "G₀W₀'s_level_with_the_atoms_held_eV": 0.68, "r²SCAN's_relaxation_energy_eV": 0.1, "change_in_a_larger_supercell_eV": -0.15}]}, "(0/−1)": {"r²SCAN's_level_as_percent_of_HSE06's_gap": 63, "G₀W₀'s_level_above_its_valence_band_eV": 1.11, "as_percent_of_its_gap": 57, "steps": [{"from_charge": -1, "to_charge": 0, "G₀W₀'s_level_with_the_atoms_held_eV": 0.97, "r²SCAN's_relaxation_energy_eV": 0.17, "change_in_a_larger_supercell_eV": -0.03}]}, "(−1/−2)": {"r²SCAN's_level_as_percent_of_HSE06's_gap": 99, "G₀W₀'s_level_above_its_valence_band_eV": 1.78, "as_percent_of_its_gap": 91, "steps": [{"from_charge": -1, "to_charge": -2, "G₀W₀'s_level_with_the_atoms_held_eV": 1.94, "r²SCAN's_relaxation_energy_eV": 0.12, "change_in_a_larger_supercell_eV": -0.04}]}}}}, "HSE06": {"method": {"name": "HSE06 supercell at one k-point, with the atoms relaxed from where r²SCAN left them after a search in PBEsol, and corrected for its size, with r²SCAN's changes of energy in a larger supercell of 128 atoms at four k-points", "program": "Our DFT code, after the semilocal runs in VASP 6.6.1, with our own scripts for the search, the relaxations and the size correction", "known_error": "As it's run here, against 33 measured levels of 4d and 5d metals on a site (21 in Si or Ge), this method was 0.12 eV off on average, or 10% of the gap (32% at worst), and mostly too high, where guessing mid-gap is 26% off. Any that it didn't find in the gap (6) count as at its edge. That passed our mark. The tests of the method as it's run here weren't blind: the calculation, and our rules for which values count, were refined after results on those cases had been seen, though nothing was fitted to them."}, "values": {"host_band_gap_eV": 1.66, "stable_charges": [1, 0, -1, -2], "transition_levels": [{"charges": "+1/0", "above_valence_band_eV": 0.21, "below_conduction_band_eV": 1.46}, {"charges": "0/-1", "above_valence_band_eV": 0.91, "below_conduction_band_eV": 0.76}, {"charges": "-1/-2", "above_valence_band_eV": 1.55, "below_conduction_band_eV": 0.11}], "capture_of_a_carrier": {"check_of_the_relaxation_energy": {"method": "r²SCAN in VASP, on its own structures, corrected for each cell's size", "in_the_first_supercell_at_one_k_point_eV": 0.17, "in_128_atoms_with_four_k_points_eV": 0.12}, "charge_before": -1, "captures": "hole", "zero_phonon_line_eV": 0.91, "relaxation_energy_eV": 0.2, "mean_phonon_energy_meV": 27, "huang_rhys_factor": 7.5, "classical_barrier_to_nonradiative_capture_eV": 0.61, "emission_peak_if_radiative_eV": 0.7, "emission_width_at_300_K_eV": 0.25}}}, "DD-RSH-CAM": {"method": {"name": "DD-RSH-CAM supercell at one k-point, with the atoms relaxed from where r²SCAN left them after a search in PBEsol, and corrected for its size, with r²SCAN's changes of energy in a larger supercell of 128 atoms at four k-points", "program": "Our DFT code, after the semilocal runs in VASP 6.6.1, with our own scripts for the search, the relaxations and the size correction", "known_error": "As it's run here, against 31 measured levels of 4d and 5d metals on a site (21 in Si or Ge), this method was 0.17 eV off on average, or 13% of the gap (32% at worst), and mostly too high, where guessing mid-gap is 25% off. Any that it didn't find in the gap (6) count as at its edge. That passed our mark. It gave no value for 2 more. The tests of the method as it's run here weren't blind: the calculation, and our rules for which values count, were refined after results on those cases had been seen, though nothing was fitted to them."}, "values": {"host_band_gap_eV": 1.78, "stable_charges": [1, 0, -1, -2], "transition_levels": [{"charges": "+1/0", "above_valence_band_eV": 0.26, "below_conduction_band_eV": 1.52}, {"charges": "0/-1", "above_valence_band_eV": 0.96, "below_conduction_band_eV": 0.82}, {"charges": "-1/-2", "above_valence_band_eV": 1.61, "below_conduction_band_eV": 0.17}], "capture_of_a_carrier": {"check_of_the_relaxation_energy": {"method": "r²SCAN in VASP, on its own structures, corrected for each cell's size", "in_the_first_supercell_at_one_k_point_eV": 0.17, "in_128_atoms_with_four_k_points_eV": 0.12}, "charge_before": -1, "captures": "hole", "zero_phonon_line_eV": 0.96, "relaxation_energy_eV": 0.21, "mean_phonon_energy_meV": 27, "huang_rhys_factor": 7.8, "classical_barrier_to_nonradiative_capture_eV": 0.69, "emission_peak_if_radiative_eV": 0.76, "emission_width_at_300_K_eV": 0.25}}}}, "agreement": "The functionals r²SCAN, HSE06 and DD-RSH-CAM agree that this defect can turn positive (a donor level) or negative (an acceptor level), and that it is stable at a charge of +1, 0, −1 and −2. A level counts here however deep it is, and needn't dope the crystal. Of the levels that can be compared, (+1/0) differs most: r²SCAN, HSE06 and DD-RSH-CAM put it 22%, 13% and 15% of the way up their gaps, and differ by 9% of the gap. These results aren't independent: the hybrids start from r²SCAN's structures and spins, or from each other's, and try no other charge, and r²SCAN takes HSE06's band edges.", "formation_energy_from_the_elements_in_mid_gap": {"about": "The guest comes from its element at 0 K, and any atom that it replaces returns to its own, so no compound limits their chemical potentials. The Fermi level is in the middle of HSE06's gap, and each method has its own lowest charge there. The elements have r²SCAN's structures and magnetic orders in each method, but for weak moments and moves worth under 0.05 eV, and any change that r²SCAN found in a larger supercell is added in each. Unless it's noted otherwise, the r²SCAN and rev-vdW-DF2 values are VASP's, shifted by our DFT code's difference from it on single points in r²SCAN. The HSE06 value comes from the same code and supercells as its levels, with no dispersion forces. The rev-vdW-DF2 value comes from single points in VASP on r²SCAN's structures and spins, at each charge within 0.5 eV of the lowest in r²SCAN. HSE06's and rev-vdW-DF2's formation energies haven't been checked against measurements. HSE06's value rests on elemental Pd, and a hybrid is poorly suited to a metal with partly filled d bands.", "r²SCAN": {"program": "VASP, shifted towards our DFT code", "charge": 0, "energy_eV": 2.12}, "HSE06": {"program": "our DFT code", "charge": 0, "energy_eV": 1.97, "by_charge_with_fermi_level_at_valence_band_top_eV": {"+1": 1.76, "0": 1.97, "−1": 2.87, "−2": 4.42}}, "rev-vdW-DF2": {"program": "VASP, shifted towards our DFT code", "charge": 0, "energy_eV": 1.92}, "agreement": {"on_the_sign": "they agree", "spread_eV": 0.2, "spread_as_percent_of_the_mean_size": 10}}, "explaining_quantities": {"about": "These are for the first supercell, and the charges that came out stable, except those whose energy is only an estimate. Each functional relaxes from the last one's structure, and stops once it's predicted to gain under 8 meV more (16 in r²SCAN, after its first step), so distances may be a few hundredths of an Å off its own minimum, or still the last one's. One k-point can split bonds that should be equal, by as much as 6% for a soft centre in a narrow gap, and so a splitting of that size doesn't show a real distortion. A guest's move off its site may be false too. Orbitals are Kohn–Sham ones at the supercell's one k-point, which misses the band edges, and count from that functional's own valence-band top with no correction for the cell's charge, so they aren't transition levels. The nearest atoms needn't all be bonded.", "host_band_edges_on_r²SCAN's_structure_with_the_mean_potentials_aligned": {"r²SCAN": {"valence_band_top_eV": 0.0, "conduction_band_bottom_eV": 1.37}, "HSE06": {"valence_band_top_eV": -0.25, "conduction_band_bottom_eV": 1.4}}, "host_static_permittivity_in_r²SCAN_principal_values": [10.5, 10.5, 10.5], "r²SCAN": {"moments_and_shares": "within VASP's atomic spheres", "nearest_atoms_of_the_replaced_atom_Å": {"As": [2.46, 2.46, 2.46], "Sb": [2.59]}, "by_charge": {"+1": {"nearest_atoms_Å": {"As": [2.44, 2.46, 2.46], "Sb": [2.58]}, "guest_off_its_site_Å": 0.2, "largest_move_of_a_host_atom_Å": 0.2, "the_cell's_moment_μB": 0, "highest_filled_orbital": {"eV": -0.04, "percent_on_the_guest": 36}, "lowest_empty_orbital": {"eV": 0.43, "percent_on_the_guest": 35}}, "0": {"nearest_atoms_Å": {"As": [2.45, 2.47, 2.47], "Sb": [2.57]}, "guest_off_its_site_Å": 0.19, "largest_move_of_a_host_atom_Å": 0.19, "the_cell's_moment_μB": 1, "moment_on_the_guest_μB": 0.27, "highest_filled_orbital": {"eV": 0.34, "percent_on_the_guest": 34}, "lowest_empty_orbital": {"eV": 0.77, "percent_on_the_guest": 44}}, "-1": {"is_settled": false, "nearest_atoms_Å": {"As": [2.44, 2.44, 2.5], "Sb": [2.56]}, "guest_off_its_site_Å": 0.22, "largest_move_of_a_host_atom_Å": 0.22, "the_cell's_moment_μB": 0, "highest_filled_orbital": {"eV": 0.65, "percent_on_the_guest": 44}, "lowest_empty_orbital": {"eV": 1.1, "percent_on_the_guest": 41}}, "-2": {"nearest_atoms_Å": {"As": [2.45, 2.45, 2.48], "Sb": [2.63]}, "guest_off_its_site_Å": 0.29, "largest_move_of_a_host_atom_Å": 0.25, "the_cell's_moment_μB": 1, "moment_on_the_guest_μB": 0.28, "highest_filled_orbital": {"eV": 1.03, "percent_on_the_guest": 40}, "lowest_empty_orbital": {"eV": 1.52, "percent_on_the_guest": 45}}}}, "HSE06": {"moments_and_shares": "Hirshfeld's and Voronoi's, in our DFT code", "nearest_atoms_of_the_replaced_atom_Å": {"As": [2.46, 2.46, 2.46], "Sb": [2.58]}, "by_charge": {"+1": {"nearest_atoms_Å": {"As": [2.43, 2.45, 2.45], "Sb": [2.57]}, "guest_off_its_site_Å": 0.23, "largest_move_of_a_host_atom_Å": 0.22, "the_cell's_moment_μB": 0, "highest_filled_orbital": {"eV": -0.16, "percent_on_the_guest": 14}, "lowest_empty_orbital": {"eV": 0.72, "percent_on_the_guest": 21}}, "0": {"nearest_atoms_Å": {"As": [2.44, 2.46, 2.47], "Sb": [2.56]}, "guest_off_its_site_Å": 0.22, "largest_move_of_a_host_atom_Å": 0.23, "the_cell's_moment_μB": 1, "moment_on_the_guest_μB": 0.29, "highest_filled_orbital": {"eV": 0.25, "percent_on_the_guest": 16}, "lowest_empty_orbital": {"eV": 1.1, "percent_on_the_guest": 27}}, "-1": {"nearest_atoms_Å": {"As": [2.43, 2.43, 2.51], "Sb": [2.54]}, "guest_off_its_site_Å": 0.24, "largest_move_of_a_host_atom_Å": 0.26, "the_cell's_moment_μB": 0, "highest_filled_orbital": {"eV": 0.52, "percent_on_the_guest": 21}, "lowest_empty_orbital": {"eV": 1.47, "percent_on_the_guest": 25}}, "-2": {"nearest_atoms_Å": {"As": [2.45, 2.45, 2.47], "Sb": [2.59]}, "guest_off_its_site_Å": 0.28, "largest_move_of_a_host_atom_Å": 0.26, "the_cell's_moment_μB": 1, "moment_on_the_guest_μB": 0.34, "highest_filled_orbital": {"eV": 0.99, "percent_on_the_guest": 22}, "lowest_empty_orbital": {"eV": 1.92, "percent_on_the_guest": 24}}}}, "DD-RSH-CAM": {"moments_and_shares": "Hirshfeld's and Voronoi's, in our DFT code", "nearest_atoms_of_the_replaced_atom_Å": {"As": [2.46, 2.46, 2.46], "Sb": [2.58]}, "by_charge": {"+1": {"nearest_atoms_Å": {"As": [2.42, 2.45, 2.45], "Sb": [2.56]}, "guest_off_its_site_Å": 0.24, "largest_move_of_a_host_atom_Å": 0.24, "the_cell's_moment_μB": 0, "highest_filled_orbital": {"eV": -0.18, "percent_on_the_guest": 11}, "lowest_empty_orbital": {"eV": 0.89, "percent_on_the_guest": 20}}, "0": {"nearest_atoms_Å": {"As": [2.44, 2.46, 2.47], "Sb": [2.56]}, "guest_off_its_site_Å": 0.22, "largest_move_of_a_host_atom_Å": 0.24, "the_cell's_moment_μB": 1, "moment_on_the_guest_μB": 0.31, "highest_filled_orbital": {"eV": 0.21, "percent_on_the_guest": 13}, "lowest_empty_orbital": {"eV": 1.29, "percent_on_the_guest": 26}}, "-1": {"nearest_atoms_Å": {"As": [2.43, 2.43, 2.51], "Sb": [2.54]}, "guest_off_its_site_Å": 0.25, "largest_move_of_a_host_atom_Å": 0.27, "the_cell's_moment_μB": 0, "highest_filled_orbital": {"eV": 0.46, "percent_on_the_guest": 18}, "lowest_empty_orbital": {"eV": 1.65, "percent_on_the_guest": 24}}, "-2": {"nearest_atoms_Å": {"As": [2.45, 2.45, 2.47], "Sb": [2.58]}, "guest_off_its_site_Å": 0.28, "largest_move_of_a_host_atom_Å": 0.27, "the_cell's_moment_μB": 1, "moment_on_the_guest_μB": 0.38, "highest_filled_orbital": {"eV": 0.94, "percent_on_the_guest": 19}, "lowest_empty_orbital": {"eV": 2.12, "percent_on_the_guest": 20}}}}}, "structure": {"host": {"relaxed_in": "r²SCAN", "relaxed_by": "our DFT code", "cell": {"a": 11.485}, "sites": [["Al", "16e", 0.13, 0.13, 0.13], ["Al", "16e", 0.6246, 0.6246, 0.6246], ["Sb", "4a", 0, 0, 0], ["As", "4b", 0.5, 0.5, 0.5], ["As", "24g", 0.5005, 0.25, 0.25]], "starting_structure": "an ordered model of a disordered alloy, made by putting other elements into a structure from the Materials Project or the Crystallography Open Database and relaxing it with the learned potential PET-OMat"}, "defect_in_r²SCAN": {"supercell_vectors_Å": [[0.0, 11.485, 0.0], [-11.485, 0.0, 0.0], [0.0, 0.0, 11.485]], "the_16_nearest_atoms_from_the_guest_by_charge_Å": {"+1": [["As", 1.1, -1.66, 1.42], ["As", 1.21, 1.31, -1.69], ["As", -1.68, 1.17, 1.37], ["Sb", -1.54, -1.48, -1.45], ["Al", 2.56, 2.63, -0.11], ["Al", 2.55, -0.08, 2.69], ["Al", -0.13, 2.62, 2.68], ["Al", 2.61, -3.01, -0.12], ["Al", 2.67, -0.14, -3.02], ["Al", -3.07, 2.68, -0.13], ["Al", -0.21, 2.76, -3.04], ["Al", -0.28, -3.1, 2.85], ["Al", -3.13, -0.21, 2.82], ["Al", -0.1, -3.06, -3.04], ["Al", -3.11, -3.05, 0.0], ["Al", -3.12, -0.03, -3.03]], "0": [["As", 1.15, -1.69, 1.35], ["As", 1.23, 1.3, -1.7], ["As", -1.71, 1.21, 1.32], ["Sb", -1.52, -1.48, -1.46], ["Al", 2.58, 2.63, -0.14], ["Al", 2.56, -0.11, 2.65], ["Al", -0.15, 2.62, 2.65], ["Al", 2.65, -3.03, -0.12], ["Al", 2.68, -0.13, -3.02], ["Al", -3.07, 2.7, -0.13], ["Al", -0.19, 2.75, -3.03], ["Al", -0.23, -3.08, 2.81], ["Al", -3.11, -0.18, 2.79], ["Al", -0.08, -3.05, -3.02], ["Al", -3.09, -0.03, -3.02], ["Al", -3.09, -3.04, -0.02]], "-1, not settled": [["As", 1.31, -1.72, 1.14], ["As", -1.72, 1.31, 1.14], ["As", 1.27, 1.27, -1.75], ["Sb", -1.45, -1.45, -1.54], ["Al", 2.63, -0.12, 2.48], ["Al", -0.12, 2.64, 2.48], ["Al", 2.64, 2.64, -0.28], ["Al", -0.11, -3.03, 2.62], ["Al", -3.03, -0.11, 2.62], ["Al", 2.79, -3.04, -0.25], ["Al", -3.05, 2.79, -0.25], ["Al", 2.74, -0.09, -3.12], ["Al", -0.09, 2.74, -3.12], ["Al", -3.03, -3.02, -0.17], ["Al", -0.02, -3.0, -3.12], ["Al", -3.0, -0.02, -3.12]], "-2": [["As", 1.26, -1.75, 1.16], ["As", -1.75, 1.27, 1.16], ["As", 1.22, 1.22, -1.78], ["Sb", -1.49, -1.49, -1.57], ["Al", 2.57, -0.2, 2.47], ["Al", -0.2, 2.57, 2.47], ["Al", 2.56, 2.56, -0.29], ["Al", -0.16, -3.08, 2.58], ["Al", -3.08, -0.16, 2.58], ["Al", 2.7, -3.09, -0.26], ["Al", -3.09, 2.7, -0.26], ["Al", 2.66, -0.16, -3.15], ["Al", -0.16, 2.67, -3.15], ["Al", -3.07, -3.07, -0.25], ["As", 1.23, 1.23, 3.99], ["Al", -0.14, -3.05, -3.14]]}}}, "notes": {"on all the methods": ["Charges from +3 to −3 were calculated, in a supercell of 64 atoms whose images lie 11.5 Å apart. There, at one mean-value k-point, away from Γ, VASP relaxed 95 defect structures with PBEsol, and then, with r²SCAN, the best at each charge that the defect held. A relaxation stops, often at its first step in the second functional, once it is predicted to gain under 4 meV more in the first or 8 meV in the second (16 after its first step), and that gain is counted. One that runs out of steps may have up to 50 meV left. The size correction (after Kumagai and Oba) uses a static permittivity of 10.5. Of the structures in PBEsol, 28 began from random distortions on the reported site, at charges of +1, 0, −1, −2 and −3. Where PBEsol left other forms near the best there, the lowest few were relaxed in r²SCAN too. Last, three in PBEsol began from the best structure of a nearby charge. That stage found no clearly lower state that is counted. Each of two sites of Al had its own search through the charges. The numbers here are for the site Al1, on which the defect costs least in r²SCAN, to within 0.05 eV, at a charge of 0.", "The levels on the other site are only for information, and are from r²SCAN's energies in the first supercell, counted from HSE06's valence-band top. On Al2 it costs 0.62 eV more in mid-gap, and has (+1/0) at 0.33 eV; (0/−1) at 0.69 eV; (−1/−2) at 1.50 eV.", "Only the nearest neighbours are listed, so longer bonds may be left out.", "An element's sites are numbered in the order in which the structure lists them.", "Every value leaves out spin–orbit coupling, which in r²SCAN narrows the host's gap by 0.13 eV (9%).", "The host was relaxed with its symmetry kept. On a coarser k-mesh that both codes took, VASP's gap with the supercell's PAW files differs from our DFT code's in HSE06 by +0.020 eV (+1.2%), and in DD-RSH-CAM by +0.085 eV (+4.8%). The conduction-band bottom is set by our DFT code's gap, so depths below it from VASP's cells would change by as much against VASP's own.", "DD-RSH-CAM's share of exact exchange comes from the electronic permittivity in r²SCAN, and wasn't made self-consistent. Fitted to the screening in the random-phase approximation on r²SCAN's bands, its inverse range is 1.18 Å⁻¹.", "The search can still miss a lower structure. In 91 settled defects of a random sample, twelve further random starting structures at each charge that they held lowered the least energy at some Fermi level by over 0.1 eV in 11, in r²SCAN's first supercell. The median of those falls was 0.4 eV (17% of the gap), and the largest 1.9 eV. Counting unstable charges too, 27 of 424 states fell by over 0.1 eV. This record's values include no such further random structures.", "To scale any error here, 0.1 eV is 6% of this crystal's gap in HSE06. The tests and other runs of ours that the methods' notes cite mostly used earlier builds of the programs."], "on r²SCAN": ["Aligned by the mean electrostatic potential, HSE06's valence-band top lies 0.25 eV below r²SCAN's, and its conduction-band bottom 0.03 eV above r²SCAN's, whose gap is 1.37 eV with the supercell's settings. Unless it is said below, a deep level stays put while those edges move, so its depth changes by that edge's shift.", "With r²SCAN, VASP also relaxed the states that are stable or nearly so in a larger supercell, of 128 atoms whose images lie 16.2 Å apart, and corrected them likewise. That changed their energies by +0.35 eV at +1, +0.20 eV at 0, +0.17 eV at −1 and +0.13 eV at −2. In that cell they and the perfect crystal were last relaxed with four k-points in place of one, which by itself changed their energies by up to 0.07 eV. One more state was run in that cell, but at a charge of 0 in a form that isn't r²SCAN's stable one, not every run there finished and came to rest, so its energy is less sure. The results include those changes, while the structures and the relaxation that follows a capture are the first cell's. Any other charge takes the change of the nearest one that was repeated. Counting from the valence-band top, the first cell alone gave (+1/0) at 0.51 eV; (0/−1) at 1.08 eV. A still larger cell might move (+1/0) and the formation energy by up to as much again, either way.", "Where one more hole or electron leaves the structure and the other spins much as they were, the number of such carriers that are taken to move with their band edge grows by at most one, and beyond the stable charges it doesn't fall. ", "At a charge of −1, it has 3 As at 2.44 to 2.50 Å and 1 Sb at 2.56 Å, where Al had 3 As at 2.46 Å and 1 Sb at 2.59 Å. At a charge of −2, with one unpaired electron and 70% of the atoms' spin on one Pd and one Sb, it has 3 As at 2.45 to 2.48 Å and 1 Sb at 2.63 Å, where Al had 3 As at 2.46 Å and 1 Sb at 2.59 Å, and lies 0.3 Å off the site. At a charge of 0, with one unpaired electron and 59% of the atoms' spin on one Pd and one As, it has 3 As at 2.46 Å and 1 Sb at 2.57 Å, where Al had 3 As at 2.46 Å and 1 Sb at 2.59 Å. At a charge of +1, it has 3 As at 2.45 Å and 1 Sb at 2.58 Å, where Al had 3 As at 2.46 Å and 1 Sb at 2.59 Å.", "At a charge of −3 it or the atoms near it can rearrange, but the best such structure that was found misses being stable by 0.44 eV where it comes nearest: it has 3 As at 2.45 to 2.53 Å, 1 Al at 2.57 Å and 1 Sb at 2.79 Å, where Al had 3 As at 2.46 Å and 1 Sb at 2.59 Å, and lies 0.6 Å off the site, and one Al atom has moved 0.7 Å towards the defect's site.", "These energies put the crystal 20 meV per atom above its competing phases of other formulas, which is within the functional's error, so it is taken as level with them, which narrows the chemical potentials' range or fixes them.", "At a charge of −1 the defect can capture a hole from the valence-band top, which frees 1.04 eV. The atoms then move, by 2.9 amu^½ Å in mass-weighted distance, and give 0.17 eV to phonons, so the emission peaks at 0.88 eV. Of that relaxation, 0.03 eV is the correction for the cell's size, mostly for the ions' polarisation beyond it. The motion and its forces are only those within the cell. By the forces that set off that motion, the phonons' mean energy is 27 meV, and so the Huang–Rhys factor is 6.2. That makes the band 0.16 eV wide at half its height in the cold, and 0.23 eV at 300 K. The two states' parabolas cross 1.1 eV up, which is the classical barrier to capture without light. Any error in HSE06's gap passes into these energies. Stiff modes rule the phonons' mean energy, so the Huang–Rhys factor is a lower bound. This isn't the light of a transition within Pd's own d or f shells, which wasn't calculated. In our tests of an earlier version of this method in GaN, emission peaks were 0.15 to 0.9 eV too low, or 4 to 26% of its gap.", "Where Pd has a partly filled d or f shell, its levels are less sure, since r²SCAN misplaces such a shell. The spin isn't settled, since in the first supercell, with two unpaired electrons the charge of −1 lies only about 0.09 eV higher than with none. That near the conduction-band bottom, and at so high a charge, (−1/−2) may not lie in the gap at all, given the error of the correction for the cell's size. No sure result came of the search for a distortion that traps a hole at a charge of −1, so a lower state at a charge of 0 may have been missed.", "With the Fermi level at the valence-band top, the formation energy is 3.58 eV at a charge of +3. By these runs that charge is never stable, and in a larger cell the defect may not keep it.", "At a charge of +2, where it isn't stable, the last carriers may be the band's own, which only so small a cell holds near the defect. The level (−1/−2) lies inside r²SCAN's own conduction band, and would leave the gap if it moved with that edge to HSE06's.", "The chemical potentials rest on energies at 0 K in r²SCAN, by our DFT code, of the elements, the host and any competing phases, each relaxed within its symmetry and searched for lower magnetic states in small cells. Those phases were picked from lists of known and predicted crystals by earlier calculations and learned potentials' estimates, so one may have been missed. Unmeasured cells that seem to be only the host with a little of the guest weren't counted."], "on HSE06": ["Our DFT code then relaxed the perfect cell and nine of the defect's structures in HSE06, on the same lattice. The perfect cell's atoms moved by up to 0.01 Å, which gained 0.00 eV, and the defect's structures were given the same moves beforehand. The valence-band top and the gap of 1.66 eV are HSE06's by our DFT code for the crystal's own cell, whose atoms were relaxed likewise, but on a k-mesh and with its symmetry kept. That widened the gap by 0.01 eV.", "At each structure's end our DFT code searched for a lower electronic state, with the net spin free. The atoms were held in that search, so it can miss a state that is lower only once they have moved. For the states that count it found none more than 0.03 eV lower.", "With r²SCAN, VASP also relaxed the states that are stable or nearly so in a larger supercell, of 128 atoms whose images lie 16.2 Å apart, and corrected them likewise. That changed their energies by +0.35 eV at +1, +0.20 eV at 0, +0.17 eV at −1 and +0.13 eV at −2. In that cell they and the perfect crystal were last relaxed with four k-points in place of one, which by itself changed their energies by up to 0.07 eV. One more state was run in that cell, but at a charge of 0 in a form that isn't r²SCAN's stable one, not every run there finished and came to rest, so its energy is less sure. HSE06 wasn't run in that cell, and its energies at those charges are given the same changes. A still larger cell might move a level by up to as much again, either way. Any other charge takes the change of the nearest one that was repeated.", "As the Fermi level rises through the gap, the defect's charge goes from +1 to 0, then −1, then −2. (+1/0) lies 0.21 eV above the valence-band top and 1.46 eV below the conduction-band bottom. (0/−1) lies 0.91 eV above the valence-band top and 0.76 eV below the conduction-band bottom. (−1/−2) lies 1.55 eV above the valence-band top and 0.11 eV below the conduction-band bottom.", "Counting from the valence-band top, the study from r²SCAN's energies, in HSE06's gap of 1.65 eV on r²SCAN's structure, has (+1/0) at 0.36 eV; (0/−1) at 1.04 eV; (−1/−2) at 1.63 eV.", "At a charge of −1, it has 3 As at 2.43 to 2.51 Å and 1 Sb at 2.54 Å, where Al had 3 As at 2.46 Å and 1 Sb at 2.58 Å. At a charge of 0, with one unpaired electron and 65% of the atoms' spin on one Pd and two As, it has 3 As at 2.44 to 2.47 Å and 1 Sb at 2.56 Å, where Al had 3 As at 2.46 Å and 1 Sb at 2.58 Å. At a charge of −2, with one unpaired electron and 54% of the atoms' spin on one Pd and one Sb, it has 3 As at 2.46 Å and 1 Sb at 2.59 Å, where Al had 3 As at 2.46 Å and 1 Sb at 2.58 Å, and lies 0.3 Å off the site. At a charge of +1, it has 3 As at 2.43 to 2.45 Å and 1 Sb at 2.57 Å, where Al had 3 As at 2.46 Å and 1 Sb at 2.58 Å.", "At a charge of −3 it can rearrange, but the best such structure that was found misses being stable by 0.41 eV where it comes nearest: it has 3 As at 2.44 to 2.52 Å, 1 Al at 2.57 Å and 1 Sb at 2.77 Å, where Al had 3 As at 2.46 Å and 1 Sb at 2.58 Å, and lies 0.7 Å off the site.", "The defect's own relaxation in HSE06 gained 0.06 eV at +3, 0.02 eV at +2, 0.02 eV at +1, 0.02 eV at 0, 0.02 eV at −1, 0.01 eV at −2 and 0.02 eV at −3.", "At a charge of −1 the defect can capture a hole from the valence-band top, which frees 0.91 eV. The atoms then move, by 3.1 amu^½ Å in mass-weighted distance, and give 0.20 eV to phonons, so the emission peaks at 0.70 eV. Of that relaxation, 0.03 eV is the correction for the cell's size, mostly for the ions' polarisation beyond it. The motion and its forces are only those within the cell. By the forces that set off that motion, the phonons' mean energy is 27 meV, and so the Huang–Rhys factor is 7.5. That makes the band 0.17 eV wide at half its height in the cold, and 0.25 eV at 300 K. The two states' parabolas cross 0.61 eV up, which is the classical barrier to capture without light. Any error in HSE06's gap passes into these energies. Stiff modes rule the phonons' mean energy, so the Huang–Rhys factor is a lower bound. This isn't the light of a transition within Pd's own d or f shells, which wasn't calculated. This hybrid's light, as it's calculated here, wasn't checked against measurement.", "Where Pd has a partly filled d or f shell, its levels are less sure, since its starting structures and spins come from semilocal functionals, and a hybrid too can misplace such a shell. That near the conduction-band bottom, and at so high a charge, (−1/−2) may not lie in the gap at all, given the error of the correction for the cell's size. No sure result came of the search for a distortion that traps a hole at a charge of −1, so a lower state at a charge of 0 may have been missed."], "on DD-RSH-CAM": ["Our DFT code then relaxed the perfect cell and nine of the defect's structures in DD-RSH-CAM, on the same lattice. The perfect cell's atoms moved by up to 0.01 Å, which gained 0.00 eV, and the defect's structures were given the same moves beforehand. The valence-band top and the gap of 1.78 eV are DD-RSH-CAM's by our DFT code for the crystal's own cell, whose atoms were relaxed likewise, but on a k-mesh and with its symmetry kept. That hardly changed the gap. DD-RSH-CAM's share of exact exchange falls from 100% at short range to 12% at long range, which is the inverse of the crystal's electronic permittivity, and is half way between at 0.4 Å.", "At each structure's end our DFT code searched for a lower electronic state, with the net spin free. The atoms were held in that search, so it can miss a state that is lower only once they have moved. For the states that count it found none more than 0.03 eV lower.", "With r²SCAN, VASP also relaxed the states that are stable or nearly so in a larger supercell, of 128 atoms whose images lie 16.2 Å apart, and corrected them likewise. That changed their energies by +0.35 eV at +1, +0.20 eV at 0, +0.17 eV at −1 and +0.13 eV at −2. In that cell they and the perfect crystal were last relaxed with four k-points in place of one, which by itself changed their energies by up to 0.07 eV. One more state was run in that cell, but at a charge of 0 in a form that isn't r²SCAN's stable one, not every run there finished and came to rest, so its energy is less sure. DD-RSH-CAM wasn't run in that cell, and its energies at those charges are given the same changes. A still larger cell might move a level by up to as much again, either way. Any other charge takes the change of the nearest one that was repeated.", "As the Fermi level rises through the gap, the defect's charge goes from +1 to 0, then −1, then −2. (+1/0) lies 0.26 eV above the valence-band top and 1.52 eV below the conduction-band bottom. (0/−1) lies 0.96 eV above the valence-band top and 0.82 eV below the conduction-band bottom. (−1/−2) lies 1.61 eV above the valence-band top and 0.17 eV below the conduction-band bottom.", "Counting from the valence-band top, the study from r²SCAN's energies, in HSE06's gap of 1.7 eV, has (+1/0) at 0.36 eV; (0/−1) at 1.04 eV; (−1/−2) at 1.63 eV. That puts (+1/0) 1.29 eV, (0/−1) 0.61 eV and (−1/−2) 0.02 eV below HSE06's conduction-band bottom.", "At a charge of −1, it has 3 As at 2.43 to 2.51 Å and 1 Sb at 2.54 Å, where Al had 3 As at 2.46 Å and 1 Sb at 2.58 Å, and lies 0.3 Å off the site. At a charge of 0, with one unpaired electron and 66% of the atoms' spin on one Pd and two As, it has 3 As at 2.44 to 2.47 Å and 1 Sb at 2.56 Å, where Al had 3 As at 2.46 Å and 1 Sb at 2.58 Å. At a charge of −2, with one unpaired electron and 57% of the atoms' spin on one Pd and one Sb, it has 3 As at 2.45 to 2.47 Å and 1 Sb at 2.58 Å, where Al had 3 As at 2.46 Å and 1 Sb at 2.58 Å, and lies 0.3 Å off the site. At a charge of +1, it has 3 As at 2.42 to 2.45 Å and 1 Sb at 2.56 Å, where Al had 3 As at 2.46 Å and 1 Sb at 2.58 Å.", "At a charge of −3 it can rearrange, but the best such structure that was found misses being stable by 0.41 eV where it comes nearest: it has 3 As at 2.43 to 2.52 Å, 1 Al at 2.57 Å and 1 Sb at 2.77 Å, where Al had 3 As at 2.46 Å and 1 Sb at 2.58 Å, and lies 0.7 Å off the site.", "The defect's own relaxation in DD-RSH-CAM gained 0.06 eV at +3, 0.02 eV at +2, 0.03 eV at +1, 0.02 eV at 0, 0.02 eV at −1, 0.01 eV at −2 and 0.02 eV at −3.", "At a charge of −1 the defect can capture a hole from the valence-band top, which frees 0.96 eV. The atoms then move, by 3.2 amu^½ Å in mass-weighted distance, and give 0.21 eV to phonons, so the emission peaks at 0.76 eV. Of that relaxation, 0.03 eV is the correction for the cell's size, mostly for the ions' polarisation beyond it. The motion and its forces are only those within the cell. By the forces that set off that motion, the phonons' mean energy is 27 meV, and so the Huang–Rhys factor is 7.8. That makes the band 0.17 eV wide at half its height in the cold, and 0.25 eV at 300 K. The two states' parabolas cross 0.69 eV up, which is the classical barrier to capture without light. Any error in DD-RSH-CAM's gap passes into these energies. Stiff modes rule the phonons' mean energy, so the Huang–Rhys factor is a lower bound. This isn't the light of a transition within Pd's own d or f shells, which wasn't calculated. This hybrid's light, as it's calculated here, wasn't checked against measurement.", "Where Pd has a partly filled d or f shell, its levels are less sure, since its starting structures and spins come from semilocal functionals, and a hybrid too can misplace such a shell. That near the conduction-band bottom, and at so high a charge, (−1/−2) may not lie in the gap at all, given the error of the correction for the cell's size. No sure result came of the search for a distortion that traps a hole at a charge of −1, so a lower state at a charge of 0 may have been missed."]}, "run_times": ["HSE06 single point, with a search for lower states, in our DFT code, 2 runs (64 atoms): 387 to 410 s each on 8 vCPUs (AMD EPYC, Intel Xeon).", "HSE06 relaxation, with a search for lower states, in our DFT code, 11 runs (64 atoms): 137 to 3,441 s each on 8 vCPUs (AMD EPYC, Intel Xeon).", "HSE06 band edges of the host in our DFT code, 2 runs (16 atoms): 43 s each on 16 vCPUs (Intel Xeon).", "HSE06 relaxation of the host's own cell in our DFT code (16 atoms): 30 s on 8 vCPUs (AMD EPYC).", "DD-RSH-CAM single point, with a search for lower states, in our DFT code, 2 runs (64 atoms): 509 to 1,371 s each on 8 vCPUs (Intel Xeon).", "DD-RSH-CAM relaxation, with a search for lower states, in our DFT code, 11 runs (64 atoms): 352 to 3,449 s each on 8 vCPUs (AMD EPYC, Intel Xeon).", "DD-RSH-CAM band edges of the host in our DFT code (16 atoms): 89 s on 16 vCPUs (Intel Xeon).", "DD-RSH-CAM relaxation of the host's own cell in our DFT code (16 atoms): 45 s on 8 vCPUs (AMD EPYC).", "HSE06 single point of a reference in our DFT code, 2 runs (1 atoms): 7 to 12 s each on 8 vCPUs (AMD EPYC).", "r²SCAN single point, with a search for lower states, in our DFT code, 5 runs (64 atoms): 60 to 326 s each on 8 vCPUs (Intel Xeon).", "r²SCAN single point of a reference in our DFT code, 2 runs (1 atoms): 2 to 3 s each on 8 vCPUs (AMD EPYC).", "G₀W₀ of the host in our DFT code (16 atoms): 87 s on 16 vCPUs (Intel Xeon).", "G₀W₀ of a doped supercell in our DFT code, 2 runs (64 atoms): 99 to 115 s each on 16 vCPUs (AMD EPYC)."]}